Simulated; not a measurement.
{"formula": "Cs4Au2O", "space_group": "C2/m", "property": "Bader charges", "method": {"name": "r²SCAN, with Bader's analysis of the density", "program": "our DFT code", "known_error": "In our tests on over 100 crystals, our DFT code's and VASP's mean charges of an element differed by 0.01 e in the median, and by about 0.3 e at most, in perchlorates, where our DFT code's match a calculation with all the electrons."}, "notes": ["A Bader charge is not an oxidation state: in a salt it's usually smaller, and in an alloy it also counts how the atoms share the space.", "Our own script averages the atoms' charges, and gives any maximum of the density on a bond between two like atoms of a non-metal or metalloid to those atoms.", "The values leave out spin–orbit coupling.", "The remaining notes are on the crystal's structure and ground state.", "In an intermetallic compound, boride, carbide or silicide of a transition metal, the gap in r²SCAN can be too wide as well as too narrow."], "structure": {"cell": {"a": 13.925, "b": 4.473, "c": 9.512, "beta": 115.53}, "sites": [["Cs", "4i", 0.0606, 0, 0.3273], ["Cs", "4i", 0.3536, 0, 0.9532], ["Au", "4i", 0.3493, 0, 0.3375], ["O", "2a", 0, 0, 0]], "relaxed_in": "r²SCAN", "starting_structure": "a calculated one from the Alexandria database"}, "values": {"mean_charges_e": {"Cs": 0.76, "Au": -0.79, "O": -1.45}, "mean_basin_volumes_Å3": {"Cs": 38.1, "Au": 46.6, "O": 20.1}}, "ground_state": {"method": "r²SCAN", "program": "our DFT code", "energy_above_hull_meV_per_atom": 38, "magnetic_order": "none"}, "run_times": {"this_property": ["Our DFT code, r²SCAN single point with Bader charges (7 atoms, 144 k-points): 25 s on 4 vCPUs (Intel Xeon)."]}}